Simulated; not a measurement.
{"formula": "CaIn2SnBr6", "space_group": "R3", "property": "Mössbauer parameters", "of": {"nucleus": "119Sn"}, "method": {"name": "r²SCAN+rVV10", "program": "dft", "known_error": "In our tests its isomer shifts missed 27 measured ones by 0.12 mm/s on average, and its splittings were typically a quarter off, and too large for tin(II)."}, "notes": ["The parameters are for atoms at rest. Velocities are for the γ ray of 23.87 keV. The splitting has the sign of eQVzz, for the excited level's tabulated quadrupole moment Q of −132 mb (Stone, IAEA, INDC(NDS)-0833, 2021).", "The isomer shift is against CaSnO₃ or SnO₂, from the density at the nucleus by a straight line that is fitted to the measured shifts of 27 sites. How well it ranks similar crystals hasn't been tested.", "Spin–orbit coupling is left out, which can move the gradients at and beside In and Sn. In our tests it moved some heavy elements' by next to nothing, and Bi's in Bi₂Se₃ by over half.", "The remaining notes are on the crystal's structure and ground state.", "The gap of a halide in r²SCAN+rVV10 is typically 25 to 35% too narrow, by our tests."], "structure": {"cell": {"a": 7.993, "c": 18.933}, "sites": [["Ca", "3a", 0, 0, 0], ["In", "3a", 0, 0, 0.2225], ["In", "3a", 0, 0, 0.7217], ["Sn", "3a", 0, 0, 0.4995], ["Br", "9b", 0.0137, 0.5991, 0.2609], ["Br", "9b", 0.0304, 0.4143, 0.7621]], "relaxed_in": "r²SCAN+rVV10", "starting_structure": "a calculated one from the Alexandria database"}, "values": {"sites": {"Sn": {"isomer_shift_mm_per_s": 4.25, "quadrupole_splitting_mm_per_s": -0.12, "Vzz_1e21_V_per_m2": 1.44, "asymmetry": 0, "Vzz_axis": "along c"}}}, "ground_state": {"method": "r²SCAN+rVV10", "program": "dft", "energy_above_hull_meV_per_atom": 60, "magnetic_order": "none"}, "notes_on_the_results": {"notes": ["By Löwdin's projections, Sn's valence shell holds 1.95 s and 1.40 p electrons, of which the p orbital along the axis of Vzz holds 0.45 electrons, and the two across it 0.48 each on average. These counts move charge from anions to cations, so they compare only between sites with like neighbours, and to about 0.03 electron. In our tests an imbalance of under 0.2 electron followed the gradient poorly. In a few test crystals an s electron was worth about +3.6 mm/s of shift, and a p electron −0.4."]}, "run_times": {"this_property": ["r²SCAN+rVV10 single point with electric field gradients (10 atoms, 5×5×5 k-mesh): 35 s on 4 vCPUs (Intel Xeon).", "r²SCAN+rVV10 single point (10 atoms, 5×5×5 k-mesh): 45 s on 4 vCPUs (Intel Xeon).", "Together these used 5.3 vCPU-minutes."]}}